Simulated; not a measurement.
{"film": "amorphous In–Ga–Zn oxide (In:Ga:Zn = 3:1:1)", "defect": "one added H", "method": "Plane-wave PAW DFT in VASP 6.6.1, with the potentials In_d, Ga_d_GW, Zn, O and H, at 450 eV, in a periodic amorphous cell of about 72 metal atoms, made self-consistent at the one k-point (¼, ¼, ¼). Each run begins with a rough one in PBEsol, which in a charged cell gives a BRMIX warning, as it starts from neutral atoms. Every run is a single point at a structure that r²SCAN relaxed in our DFT code, in a cell that a learned potential had quenched. A defect's structure is a minimum from a search about one site. It needn't be the lowest there, nor its charge the stable one. The cell has one defect for about 100 O, and a uniform background cancels any charge. Its O are matched to the perfect film's by the least movement, which also names any vacant site, and a distance from the defect is from the nearest of that site and its H. r²SCAN and LAK are meta-GGAs, and HSE06 is a screened hybrid. A shift is a core electron's binding energy, as XPS sees it, less its element's mean in the perfect cell. An initial-state shift has no hole, and is that of the depth of r²SCAN's 1s level, for the metals too. A shift with the hole comes from the cost in total energy of taking an electron from one atom's O 1s, In 3d, Ga 2p or Zn 2p shell and out of the cell, while the valence electrons relax, without spin, and the atoms and the other core electrons are held. That cost less the 1s level's depth is set against its mean over eight O, or two atoms of that metal, drawn at random from the perfect cell, and the difference is added to the initial-state shift. A defect's cell is aligned with the perfect one on the levels of the half of the atoms that lie furthest from the defect. The atoms described are any hydroxyl's O, the nearest metal to any H on metal and, where electrons are trapped, the nearby metal or pair of metals whose spheres gain most s electrons in r²SCAN. Beside an H, those must also match the metals that hold the electrons in our DFT code. If that leaves no O or no metal, the most changed one is added, which is that within 4 Å whose 1s level the defect moves most, up or down. In, Ga and Zn count as bonded to O within 2.65, 2.35 and 2.5 Å, and to H within 2.45, 2.2 and 2.25, and H to O within 1.3.", "film's_making": "The film is modelled by 8 cubic, periodic and stoichiometric cells of 168 atoms, with no surface and no hydrogen of their own. A learned potential cooled each from a melt, at 10 K/ps from 1,900 to 700 K, at no pressure. r²SCAN relaxed the cells to zero pressure, though a cube keeps a shear stress of about 1 GPa, and aged them: it put a vacancy (neutral, and +2) or a proton at each O, or a hydride beside each metal atom, relaxed, undid that and relaxed again, and kept any form that was over 0.04 eV lower with no O–O or metal–metal bond. A wider search can still find lower ones. A sputtered or ALD film isn't made so, and its structure may differ.", "known_errors": "An initial-state shift can have the wrong sign beside a defect: in our first 450 or so defects, r²SCAN's hole added 0.4 to 1.0 eV at a hydroxyl, and took 0.3 to 1.0 eV from a metal with trapped electrons, 0.2 ± 0.1 from a hydride's metal and 0.1 ± 0.2 from an O beside a vacancy. Beside a charged defect that was alone, with no free carriers, the shifts would be roughly 0.2 eV higher for each positive charge and lower for each negative one, which can be 100% of them, and that isn't added. The few drawn atoms leave the zero of the shifts with a hole unsure by about 0.04 eV, or 8% of a shift of 0.5 eV. In five defects' cells, a cutoff of 600 eV or four k-points moved r²SCAN's shifts by at most 0.01 eV, or 2% of their mean size. Between gases, such shifts were within about 5% of those of PySCF with all electrons, though each metal had only two or three gases. No larger cell was tried, and no second code has repeated a film.", "lab_check": "Against hydroxyls' measured O 1s shifts in eight crystalline hydroxides and oxyhydroxides, r²SCAN's were 14% (0.16 eV) off on average, mostly too small, which passes our bar of 25%. LAK's and HSE06's were 12% off. In amorphous InGaZnO₄, ZnGa₂O₄ and ZnAl₂O₄, seven separations of O 1s from a metal's line, less the same in that metal's own oxide, were 92% (0.23 eV) off in r²SCAN, which misses that bar, though the sources themselves scatter by 0.1 to 0.3 eV. The shifts of metal–metal bonds in GaSe and InSe had the right sign and were 33% too small, but are too few for a test. No shift at a vacancy or a hydride was checked.", "series": "XPS shifts: added H atoms in amorphous In–Ga–Zn oxide (In:Ga:Zn = 3:1:1)", "cell": {"name": "cell 8, site 110", "atoms_with_no_defect": "In42 Ga14 Zn14 O98", "side_Å": 12.97, "film's_density_g/cm³": 6.27}, "charge": "+1", "hydrogen_is": "a hydroxyl", "atoms_within_4_Å_of_the_defect_or_described_below,_by_their_numbers_in_this_cell,_xyz_in_Å": "H 168: 0.00 0.00 0.00; O 89: 0.09 -0.95 -0.17; O 70: -0.22 1.45 -1.17; In 18: -0.77 -0.46 -2.18; O 145: 1.95 0.58 1.35; Zn 69: 0.41 0.48 2.46; Zn 67: -1.91 -1.42 0.95; In 7: 2.30 -1.20 0.09; In 35: 1.67 2.00 -0.26; O 120: -2.60 -0.81 -0.85; O 83: 2.51 0.38 -1.34; O 96: -0.80 -1.00 2.77; O 110: -0.95 1.89 2.35; In 31: -1.70 2.83 -1.09; Zn 58: -0.13 -3.44 -0.60; O 105: -1.03 -2.59 -2.19; O 79: -1.00 -3.26 1.11; O 82: -3.23 0.18 1.59; O 159: 2.03 -2.23 1.99; O 99: 1.86 -3.32 -0.47; O 136: 1.50 3.44 1.22; Ga 42: -3.95 0.40 -0.37", "atoms": [{"line": "O 1s of atom 89", "is": "a hydroxyl's O", "neighbours_(and_how_many_O_each_metal_has)": "In at 2.23 Å (6 O), In at 2.24 Å (6 O), Zn at 2.34 Å (6 O); H at 0.974 Å", "from_the_defect_Å": 0.97, "in_the_perfect_film": "Zn at 2.12 Å (5 O), In at 2.12 Å (6 O), In at 2.13 Å (6 O), Zn at 2.14 Å (6 O)", "moved_from_there_Å": 0.23, "initial-state_shift_in_r²SCAN_eV": 0.46, "of_which_the_change_from_the_perfect_film_eV": 1.34, "shift_with_the_hole_eV": {"r²SCAN": 1.09, "LAK": 1.21, "HSE06": 1.09}}, {"line": "In 3d of atom 18", "is": "the most changed metal within 4 Å", "neighbours": "O at 2.15, 2.18, 2.21, 2.23, 2.24 and 2.29 Å; nearest metal Zn at 3.14 Å", "from_the_defect_Å": 2.35, "in_the_perfect_film": "O at 2.12, 2.19, 2.20, 2.24, 2.26 and 2.30 Å; nearest metal Zn at 3.20 Å", "moved_from_there_Å": 0.11, "initial-state_shift_in_r²SCAN_eV": 0.3, "of_which_the_change_from_the_perfect_film_eV": 0.39, "shift_with_the_hole_eV": {"r²SCAN": 0.3, "LAK": 0.3, "HSE06": 0.29}}], "other_atoms_within_4_Å": {"columns": "the atom (and its neighbours), its distance from the defect in Å, its initial-state shift in r²SCAN, and the change in that from the perfect film, in eV", "rows": ["O 70 (In3) 1.88 0.33 0.28", "O 145 (In3Zn) 2.44 -0.05 0.06", "Zn 69 (4 O) 2.54 0.18 0.06", "Zn 67 (6 O) 2.56 -0.01 0.10", "In 7 (6 O) 2.59 -0.32 0.31", "In 35 (5 O) 2.62 0.15 0.14", "O 120 (InGaZn2) 2.85 0.17 0.13", "O 83 (In3) 2.87 -0.61 0.13", "O 96 (In2Zn2) 3.05 0.47 0.02", "O 110 (In2Zn2) 3.17 -0.28 0.00", "In 31 (4 O) 3.47 0.15 0.10", "Zn 58 (4 O, was 5 O) 3.49 -0.11 0.38", "O 105 (In2Zn2, was In2Zn3) 3.54 -0.21 0.27", "O 79 (In2Zn2) 3.58 0.00 0.25", "O 82 (In2GaZn2) 3.61 -0.08 0.12", "O 159 (In3) 3.62 -0.50 0.08", "O 99 (In2Zn2) 3.83 -0.05 0.26", "O 136 (In3) 3.94 -0.28 0.06", "Ga 42 (5 O) 3.99 0.11 0.06"]}, "initial-state_shifts_in_r²SCAN_of_the_cell's_97_O_other_than_a_hydroxyl's": {"mean_change_from_the_perfect_film_of_the_12_within_4_Å_eV": 0.14, "greatest_eV": {"here": 0.92, "at_the_same_sites_in_the_perfect_film": 0.95}, "number_over_+0.8_eV": {"here": 2, "at_the_same_sites_in_the_perfect_film": 2}}, "rough_addition_to_the_shifts_beside_the_defect_if_it_were_alone,_with_no_background_or_free_carriers,_as_a_point_charge_in_the_film's_calculated_static_permittivity_eV": 0.18, "mean_seconds_for_one_hole_on_16_vCPUs,_with_the_last_two_starting_from_r²SCAN's_orbitals": {"the start in PBEsol": 254, "r²SCAN": 394, "LAK": 465, "HSE06": 2488}, "run_times": ["r²SCAN ground state, with core levels and field gradients, in VASP, 2 runs (168 to 169 atoms): 617 to 690 s each on 16 vCPUs (AMD EPYC).", "single points with a core hole in r²SCAN, then LAK, then HSE06, in VASP, 2 runs (169 atoms): 3,544 to 3,662 s each on 16 vCPUs (AMD EPYC, Intel Xeon).", "LAK ground state, with core levels and field gradients, in VASP (169 atoms): 789 s on 16 vCPUs (AMD EPYC).", "HSE06 ground state, with core levels and field gradients, in VASP (169 atoms): 3,997 s on 16 vCPUs (AMD EPYC)."]}